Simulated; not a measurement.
{"formula": "AgCuS", "space_group": "Cmcm", "property": "Seebeck coefficient against doping and temperature", "of": {"carriers": "electrons"}, "method": {"name": "Boltzmann equation at a constant relaxation time, on HSE06's bands with spin–orbit coupling, as our own script fitted them to its levels and r²SCAN's", "program": "The DFT code and BoltzTraP2 26.3.1", "known_error": "In our tests on 16 doped crystals with gaps under 1 eV in r²SCAN, it missed 66 measured coefficients by 20 μV/K in the median, and nine in ten by under 70. Our checks add no k-points between the lines that a note describes, so a value can occasionally be off by several times what they show, above all where many bands cross near an edge, as in a supercell."}, "notes": ["Each mass is that of one parabolic band with as many electrons and the same conductivity or Seebeck coefficient. Those are of the electrons alone, and count the undoped crystal's own among them.", "The values without an axis are for grains of all orientations side by side.", "While one sign of carrier conducts, the coefficient depends on how the relaxation time changes with energy, and not on its length. The second set of values has scattering in proportion to the density of states, which in doped crystals missed measurements by more, nearly always falling short, and sometimes had the wrong sign.", "The highest power factor is sought among the dopings of 10¹⁷ to 10²¹ per cm³ that give the coefficient the carriers' own sign, and leave the Fermi level within 0.5 eV of the gap.", "Doping only moves the Fermi level in the static crystal's bands, which is crude at 10²¹ per cm³. Phonon drag and polarons are left out, and whether the crystal can be so doped or so heated isn't calculated.", "The remaining notes are on the crystal's structure and ground state.", "r²SCAN puts Cu's and Ag's filled d levels too high, so such a compound's gap is typically 0.6 to 1.1 eV too narrow, and can close."], "caution": "Some of these results are doubtful; see the notes after them.", "values": {"net_doping_per_cm3": [1e+18, 1e+19, 1e+20, 1e+21], "seebeck_coefficient_microvolt_per_K": {"300 K": [-458, -262, -113, -53], "600 K": [-594, -399, -230, -94], "900 K": [-655, -481, -293, -124]}, "seebeck_coefficient_with_scattering_by_density_of_states_microvolt_per_K": {"300 K": [-425, -229, -46, -50], "600 K": [-496, -299, -115, -72], "900 K": [-539, -366, -182, -91]}, "seebeck_coefficient_by_axis_microvolt_per_K": {"a": {"300 K": [-459, -265, -151, -58], "600 K": [-650, -455, -283, -100], "900 K": [-678, -522, -327, -128]}, "b": {"300 K": [null, null, null, null], "600 K": [null, null, null, -86], "900 K": [null, null, null, -116]}, "c": {"300 K": [-450, -255, null, -51], "600 K": [-571, -376, -206, -91], "900 K": [-651, -460, -274, -123]}}, "conductivity_over_relaxation_time_1e18_per_ohm_m_s": {"300 K": [null, null, 5.3, 58], "600 K": [0.052, 0.53, 5.5, 58], "900 K": [0.057, 0.55, 5.6, 57]}, "conductivity_over_relaxation_time_by_axis_1e18_per_ohm_m_s": {"a": {"300 K": [0.029, 0.29, 3.4, 77], "600 K": [0.041, 0.42, 5.0, 75], "900 K": [0.057, 0.56, 6.0, 73]}, "b": {"300 K": [null, null, null, null], "600 K": [null, null, null, 41], "900 K": [null, null, null, 40]}, "c": {"300 K": [0.069, 0.69, null, 56], "600 K": [0.068, 0.68, 6.7, 57], "900 K": [0.066, 0.64, 6.3, 57]}}, "undoped_seebeck_coefficient_microvolt_per_K": {"600 K": null, "900 K": null}, "undoped_seebeck_coefficient_with_scattering_by_density_of_states_microvolt_per_K": {"600 K": null, "900 K": null}, "undoped_seebeck_coefficient_by_axis_microvolt_per_K": {"a": {"600 K": 374, "900 K": 97}, "b": {"600 K": null, "900 K": null}, "c": {"600 K": -782, "900 K": -615}}, "undoped_conductivity_over_relaxation_time_1e18_per_ohm_m_s": {"600 K": 0.00022, "900 K": 0.013}, "undoped_conductivity_over_relaxation_time_by_axis_1e18_per_ohm_m_s": {"a": {"600 K": 0.0003, "900 K": 0.018}, "b": {"600 K": null, "900 K": 0.011}, "c": {"600 K": 0.00018, "900 K": 0.0099}}, "undoped_carriers_of_each_sign_per_cm3": {"600 K": 2200000000000000.0, "900 K": 1.3e+17}, "fermi_level_above_the_conduction_band_bottom_eV": {"300 K": [-0.07, -0.01, 0.11, 0.3], "600 K": [-0.2, -0.08, 0.07, 0.29], "900 K": [-0.36, -0.18, 0.01, 0.28]}, "conductivity_mass_in_electron_masses": {"300 K": [null, null, 0.53, 0.48], "600 K": [0.54, 0.54, 0.51, 0.49], "900 K": [0.51, 0.51, 0.5, 0.5]}, "seebeck_mass_in_electron_masses": {"300 K": [0.76, 0.75, 0.9, 1.8], "600 K": [1.1, 1.1, 1.3, 1.7], "900 K": [1.4, 1.4, 1.5, 1.6]}, "highest_power_factor_over_relaxation_time_1e10_W_per_m_K2_s": {"300 K": null, "600 K": 57, "900 K": 90}, "doping_at_that_power_factor_per_cm3": {"300 K": null, "600 K": 6e+20, "900 K": 7e+20}, "seebeck_coefficient_at_that_power_factor_microvolt_per_K": {"300 K": null, "600 K": -130, "900 K": -149}, "with_a_coefficient_of_at_least_100_microvolt_per_K": {"highest_power_factor_over_relaxation_time_1e10_W_per_m_K2_s": {"300 K": null}, "doping_at_that_power_factor_per_cm3": {"300 K": null}, "seebeck_coefficient_at_that_power_factor_microvolt_per_K": {"300 K": null}}, "gap_of_these_bands_eV": 1.03}, "structure": {"cell": {"a": 3.93, "b": 6.766, "c": 8.273}, "sites": [["Ag", "4a", 0, 0, 0], ["Cu", "4c", 0, 0.4709, 0.25], ["S", "4c", 0, 0.8071, 0.25]], "relaxed_in": "r²SCAN", "starting_structure": "a measured one from the Crystallography Open Database"}, "ground_state": {"method": "r²SCAN", "program": "dft", "energy_above_hull_meV_per_atom": 17, "magnetic_order": "none"}, "notes_on_the_results": {"notes": ["The bands are r²SCAN's, corrected by a fit to HSE06's own levels at 80 k-points. Near the edges the fit misses a point that is left out of it by about 9 meV, on average.", "The bands have a gap of 1.03 eV.", "Within 0.3 eV of their bottom, the conduction bands have minima at Γ (one valley), at a point near k = (0.63, 0, 0) (2 valleys, 0.15 eV higher) and at a point near k = (0.5, 0.5, 0.19) (4 valleys, 0.18 eV higher). Here k is in the reciprocal axes of the conventional cell. Valleys with a barrier of under 15 meV between them count as one. Where two bands cross, the interpolation can make the crossing look like a valley.", "The sums count the calculated bands' states within 1.2 eV of the band edges, with BoltzTraP2's limit on the Fermi function's argument (fd._FD_XMAX) set to 60. For the second set, our script finds the mean squared velocity at each energy in bins of 0.005 meV, on up to eight randomly shifted k-meshes.", "BoltzTraP2 interpolated the bands from 875 k-points that symmetry leaves distinct, and misses further points near the edges by about 1 meV. The crystal's lattice planes lie up to 8.3 Å apart, so each k-point near a band edge was put on a line of 12 across the zone, at right angles to those planes. As a check, the sums were repeated with lines of half as many, and with a Fourier series that is smoother from one line to the next, each time with other random shifts. That changes the given tables of Seebeck coefficients and conductivities by 5% or less, with a coefficient's size taken as at least 86 μV/K and at most 500. Any that it changes by over 5%, or doesn't give, is null, as is an axis's coefficient wherever its conductivity is. So is any mass or power factor that rests on one, or itself changes by over 10%, or whose best doping isn't settled.", "The undoped crystal's own electrons and holes change the coefficient by 10 μV/K or more up to 10¹⁸ per cm³ at 900 K, and the second set's often at heavier doping and lower temperature too. Those values hang on the gap, and on giving electrons and holes the same relaxation time.", "The undoped values hang on the gap, and the coefficient above all on the assumption that electrons and holes have the same relaxation time. At 600 K they hold only for a perfect crystal, since a real one's defects can outnumber so few carriers. At 300 K so few carriers cross the gap that they aren't given."]}, "run_times": {"this_property": ["r²SCAN+SOC single point with band energies, 5 runs (6 atoms, 192 k-points): from 11 s (bands at 97 k-points) to 20 s (bands at 127 k-points) on 16 vCPUs (AMD EPYC), summing to 73 s.", "r²SCAN+SOC single point with band energies, 2 runs (6 atoms, 192 k-points): 16 s (bands at 12 k-points) and 18 s (bands at 4 k-points) on 4 vCPUs (AMD EPYC).", "Gaussian-process model of a hybrid's correction to the bands, 4 runs: 1 s each on 4 vCPUs (AMD EPYC), summing to 4 s.", "HSE06+SOC single point with band energies, 3 runs (6 atoms, 30 k-points, light settings): from 31 s (bands at 20 k-points) to 43 s (bands at 28 k-points) on 16 vCPUs (AMD EPYC), summing to 1.8 min.", "r²SCAN+SOC single point with band energies, 3 runs (6 atoms, 192 k-points): from 14 s (bands at 166 k-points) to 14 s (bands at 165 k-points) on 16 vCPUs (Intel Xeon), summing to 42 s.", "BoltzTraP2, band interpolation and Boltzmann transport, 3 runs (6 atoms, 6 bands): from 9 s (696 irreducible k-points) to 13 s (875 irreducible k-points) on 4 vCPUs (AMD EPYC), summing to 32 s.", "BoltzTraP2, band interpolation and search for valleys (6 atoms, 6 bands, 385 irreducible k-points): 4 s on 4 vCPUs (AMD EPYC).", "Together these used 64 vCPU-minutes."]}}